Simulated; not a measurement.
{"formula": "MnCoRh6", "space_group": "P4/mmm", "property": "Bader charges", "method": {"name": "r²SCAN, with Bader's analysis of the density", "program": "our DFT code", "known_error": "In our tests on over 100 crystals, our DFT code's and VASP's mean charges of an element differed by 0.01 e in the median, and by about 0.3 e at most, in perchlorates, where our DFT code's match a calculation with all the electrons."}, "notes": ["A Bader charge is not an oxidation state: in a salt it's usually smaller, and in an alloy it also counts how the atoms share the space.", "Our own script averages the atoms' charges, and gives any maximum of the density on a bond between two like atoms of a non-metal or metalloid to those atoms.", "Electrons between the atoms, as in an electride, count as an atom's unless the density has a maximum there.", "The remaining notes are on the crystal's structure and ground state.", "r²SCAN puts the magnetic metals Cr, Fe and Co too low in energy beside many of their compounds, so one that has been made can seem unstable, most of all where that element is among its competing phases.", "r²SCAN can give a metal moments that are too large, or that the real one lacks, and can choose the wrong order."], "values": {"mean_charges_e": {"Mn": 0.91, "Co": 0.51, "Rh": -0.24}, "mean_basin_volumes_Å3": {"Mn": 9.7, "Co": 10.1, "Rh": 14.6}}, "structure": {"cell": {"a": 5.337, "c": 3.772}, "sites": [["Mn", "1a", 0, 0, 0], ["Co", "1c", 0.5, 0.5, 0], ["Rh", "2f", 0, 0.5, 0], ["Rh", "4k", 0.253, 0.253, 0.5]], "relaxed_in": "r²SCAN", "starting_structure": "a calculated one from the Alexandria database"}, "ground_state": {"method": "r²SCAN", "program": "our DFT code", "energy_above_hull_meV_per_atom": 29, "magnetic_order": "antiferromagnetic"}, "run_times": {"this_property": ["Our DFT code, r²SCAN single point with Bader charges (16 atoms, 392 k-points, spin-polarised): 33 s on 16 vCPUs (AMD EPYC)."]}}